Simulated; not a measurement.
{"material": "amorphous SiO₂/largely crystalline HfO₂ with an oxide layer of 50% Ga and 50% Mo", "family": "dipole layers between amorphous silica and largely crystalline hafnia", "design": {"dopant": "Ga", "codopant": "Mo", "share": 50}, "added_cations_1e14_per_cm2": {"Ga": 3.63, "Mo": 3.63}, "method": "Learned potentials made this structure. NEP89 quenched the two films, and PET-MAD relaxed them, and then, with every mass set to 25 u, melted the middle of the stack at 5000 K, held it at 3200 K for 4.5 ps, cooled it to 1400 K in 9 ps and then to 100 K, and relaxed it. r²SCAN at 500 eV (PAW, Γ point, dipole correction) then relaxed it for up to 12 steps, towards 0.12 eV/Å. Atoms tagged 0 stayed where the potentials put them, and those tagged 2 moved as one body. The undoped stacks' and crystalline oxides' values were calculated beforehand in the DFT code, with the same PAW files. A threshold shift is the vacuum step of a blank, which is the same stack with a layer of HfO₂, less this stack's.", "check_against_measurements": "This method missed its check: for six elements, differences between mean shifts were 0.32 V off, where 0.25 was allowed and predicting no change gives 0.44. That supports a large change's direction, and not its size. The other quantities are unchecked. No measured shift was compared for Ga. No measured shift was compared for Mo.", "limits": "There is no silicon channel, gate metal or fixed charge, and the layer was put at the interface by hand. The potentials have no explicit long-range electrostatics. PET-MAD's energies favour large dipoles more than r²SCAN's do, so it probably exaggerates differences between layers. The slab's free faces can set its gap. The melt's height is fixed by an assumed volume for each oxide, which the added thickness mostly repeats.", "note": "This is one small glass. Its step scatters from glass to glass by 0.6 to 1.2 V, depending on the layer, so only the mean of many is a prediction. A state's shares are as the DFT code divides it among the atoms, and another division would give other shares.", "zero_of_the_shifts": "The blank only adds HfO₂ to HfO₂, which should shift nothing, yet its vacuum step lies 0.26 ± 0.05 V from that of the stack with no layer, for an unknown cause. So the zero of these shifts is unsure by about that much, and those from the blank were mostly more negative than the measured ones.", "threshold_shift_of_all_cells_V": {"mean": -0.004, "standard_error": 0.075, "cells": 128, "mean_from_the_stack_with_no_layer": 0.261}, "r2SCAN": {"vacuum_step_hafnia_less_silica_eV": -2.302, "slab_gap_eV": 2.081, "highest_filled_state_shares": {"O": 0.95, "Si": 0.02, "Hf": 0.0, "Ga": 0.03, "Mo": 0.0}, "lowest_empty_state_shares": {"O": 0.36, "Si": 0.0, "Hf": 0.04, "Ga": 0.0, "Mo": 0.59}, "threshold_shift_V": 0.68, "largest_force_left_eV_per_angstrom": 0.091, "dopants": {"Ga": {"effective_coordination_number": 4.18, "oxygen_bond_angstrom": 1.868, "share_of_its_oxygens_on_Si": 0.29, "share_of_its_oxygens_on_Hf": 0.41}, "Mo": {"effective_coordination_number": 4.02, "oxygen_bond_angstrom": 1.782, "share_of_its_oxygens_on_Si": 0.06, "share_of_its_oxygens_on_Hf": 0.56}}, "Si_O_Si_bridges": 45, "oxygens_on_one_Si": 6, "O_O_bonds": 0}, "structure_from_the_learned_potentials": {"cell_angstrom": [10.5, 10.5, 30.0], "elements": "O Si O Si O O O Si Si Si Si O O O O O O O Si O O O O O O O O Si Si O O O Si Si Si Si O O O O O Si O Si Si O O Si O O O Si Si Si O O Si O O O O O O O O O O Si Si O O Si O O O O Hf O Hf O Hf O O O O O O O Hf O O O O Hf O Hf Hf Hf Hf Hf O O O O O O O O Hf Hf O O O O O O O O Hf Hf O O Hf O Hf O O Hf O Hf O Hf O O Hf O Hf O Hf Hf O Hf O O O O O Ga O Ga O O Mo O O O O O O Mo Ga O O O Mo Ga O Mo O O", "tags": "11100011011101111000110011011101001011001111000111100000000100000100000112211211111112122112122122112222121111211122211212222222211211212212112211111111111111111111111111", "positions_angstrom": [[8.691, 5.114, 12.812], [3.319, 2.312, 12.243], [6.162, 2.796, 9.492], [8.991, 2.382, 6.555], [5.299, 9.043, 7.454], [9.316, 6.219, 5.469], [2.155, 1.342, 12.883], [8.614, 0.867, 11.77], [4.609, 7.704, 8.037], [2.29, 5.071, 11.566], [6.049, 1.382, 13.596], [1.675, 0.199, 10.578], [9.418, 9.768, 7.816], [10.142, 1.342, 12.119], [7.039, 5.328, 9.784], [0.775, 5.334, 12.125], [4.505, 4.927, 9.73], [3.86, 3.095, 8.342], [1.38, 1.75, 6.914], [6.755, 5.609, 5.461], [2.944, 3.878, 12.456], [4.552, 7.727, 9.684], [10.026, 8.776, 5.468], [5.055, 3.831, 6.202], [6.072, 3.977, 11.755], [8.336, 1.457, 10.303], [8.08, 2.36, 7.909], [4.505, 7.391, 11.318], [9.79, 5.809, 11.741], [9.611, 7.345, 12.187], [10.437, 7.407, 7.667], [7.429, 1.349, 12.734], [5.292, 5.45, 6.135], [2.692, 6.386, 6.486], [2.709, 0.992, 9.623], [8.342, 5.941, 9.095], [5.911, 6.778, 11.852], [9.53, 5.583, 10.159], [0.071, 2.704, 6.827], [8.96, 0.892, 5.85], [2.02, 4.53, 10.035], [1.052, 0.496, 12.054], [5.724, 10.5, 14.287], [9.942, 8.801, 11.631], [9.948, 10.167, 6.318], [8.339, 5.241, 7.654], [8.464, 3.611, 5.636], [7.29, 1.711, 9.127], [8.624, 9.739, 11.736], [0.628, 9.487, 12.51], [4.734, 1.898, 12.83], [4.161, 2.634, 6.82], [5.199, 0.071, 7.969], [8.218, 5.172, 6.035], [0.951, 0.298, 6.316], [2.693, 2.35, 6.148], [10.4, 7.28, 6.036], [2.547, 5.174, 7.579], [3.906, 0.121, 8.947], [10.351, 8.65, 10.058], [8.208, 7.57, 8.936], [5.4, 6.366, 7.502], [3.919, 6.022, 5.452], [6.625, 0.3, 8.677], [1.715, 1.569, 8.477], [3.356, 2.079, 10.637], [4.995, 1.237, 6.843], [9.597, 8.398, 8.666], [3.162, 4.442, 8.907], [3.12, 7.67, 7.38], [1.366, 6.71, 5.634], [5.919, 4.241, 10.182], [0.584, 4.435, 14.794], [1.765, 9.692, 24.544], [1.766, 6.194, 24.548], [1.377, 2.802, 17.205], [4.019, 4.626, 20.49], [1.763, 2.691, 24.544], [6.504, 9.856, 18.884], [3.322, 3.999, 15.547], [3.94, 0.81, 20.453], [5.383, 6.222, 20.903], [2.4, 4.096, 19.535], [9.209, 1.245, 15.844], [7.819, 4.3, 18.936], [4.17, 4.444, 22.535], [3.368, 7.633, 18.126], [9.42, 4.449, 22.534], [2.916, 7.942, 24.12], [5.349, 9.726, 20.846], [0.061, 9.836, 20.82], [9.423, 7.942, 22.535], [6.727, 5.806, 16.933], [2.912, 0.942, 24.117], [6.691, 0.944, 22.731], [1.334, 5.987, 19.18], [0.33, 9.692, 23.015], [5.581, 6.193, 23.019], [4.212, 7.926, 20.341], [9.304, 7.838, 20.239], [9.417, 0.948, 22.532], [1.445, 4.444, 22.73], [9.456, 9.696, 24.483], [9.454, 2.696, 24.484], [7.858, 2.59, 20.738], [9.458, 6.194, 24.49], [8.084, 6.202, 20.666], [0.075, 6.116, 20.865], [1.2, 9.946, 19.066], [9.166, 4.388, 20.439], [6.695, 4.445, 22.729], [0.57, 7.919, 19.115], [10.499, 2.648, 20.844], [5.8, 7.94, 19.045], [4.166, 0.943, 22.534], [7.017, 6.193, 24.548], [4.207, 9.694, 24.492], [6.394, 2.559, 14.694], [6.439, 2.799, 19.185], [8.162, 0.944, 24.116], [2.901, 9.487, 20.152], [4.207, 6.191, 24.488], [8.166, 7.943, 24.119], [1.45, 7.943, 22.728], [2.913, 4.441, 24.118], [7.014, 2.696, 24.546], [6.697, 7.942, 22.73], [5.577, 2.695, 23.018], [7.016, 9.692, 24.545], [9.092, 0.993, 20.467], [10.408, 9.665, 17.262], [5.578, 9.692, 23.019], [10.289, 1.09, 18.762], [7.815, 1.138, 18.592], [0.327, 2.694, 23.015], [8.112, 9.615, 20.163], [8.164, 4.444, 24.118], [1.441, 0.943, 22.728], [7.634, 7.509, 16.279], [0.329, 6.194, 23.019], [4.985, 2.711, 20.835], [6.788, 6.082, 19.075], [4.172, 7.949, 22.537], [4.204, 2.693, 24.487], [5.167, 9.611, 17.193], [5.301, 4.546, 19.017], [4.346, 8.698, 12.273], [1.095, 2.787, 19.14], [2.197, 1.314, 19.626], [6.632, 5.386, 12.701], [3.598, 8.478, 15.162], [6.13, 5.154, 14.456], [9.099, 0.334, 17.246], [7.721, 9.569, 17.092], [5.289, 0.998, 18.987], [6.384, 7.908, 14.883], [3.186, 6.414, 11.604], [10.492, 4.427, 18.931], [6.12, 3.103, 17.159], [6.712, 4.02, 15.751], [9.454, 5.213, 14.586], [8.338, 7.373, 18.442], [2.872, 6.397, 20.447], [2.413, 10.125, 17.321], [3.612, 8.895, 16.879], [5.138, 8.822, 13.912], [9.137, 6.802, 15.325], [1.758, 4.204, 16.164], [8.467, 4.012, 15.664], [1.709, 5.696, 17.157]]}, "structure_after_r2SCAN": {"cell_angstrom": [10.5, 10.5, 30.0], "elements": "O Si O Si O O O Si Si Si Si O O O O O O O Si O O O O O O O O Si Si O O O Si Si Si Si O O O O O Si O Si Si O O Si O O O Si Si Si O O Si O O O O O O O O O O Si Si O O Si O O O O Hf O Hf O Hf O O O O O O O Hf O O O O Hf O Hf Hf Hf Hf Hf O O O O O O O O Hf Hf O O O O O O O O Hf Hf O O Hf O Hf O O Hf O Hf O Hf O O Hf O Hf O Hf Hf O Hf O O O O O Ga O Ga O O Mo O O O O O O Mo Ga O O O Mo Ga O Mo O O", "tags": "11100011011101111000110011011101001011001111000111100000000100000100000112211211111112122112122122112222121111211122211212222222211211212212112211111111111111111111111111", "positions_angstrom": [[8.666, 5.108, 12.785], [3.284, 2.314, 12.24], [6.158, 2.797, 9.481], [8.991, 2.382, 6.555], [5.299, 9.043, 7.454], [9.316, 6.219, 5.469], [2.119, 1.349, 12.884], [8.59, 0.854, 11.749], [4.609, 7.704, 8.037], [2.273, 5.074, 11.56], [6.013, 1.347, 13.565], [1.663, 0.197, 10.58], [9.418, 9.768, 7.816], [10.113, 1.326, 12.116], [7.043, 5.333, 9.802], [0.764, 5.363, 12.121], [4.504, 4.932, 9.725], [3.86, 3.095, 8.342], [1.38, 1.75, 6.914], [6.755, 5.609, 5.461], [2.908, 3.879, 12.458], [4.544, 7.722, 9.675], [10.026, 8.776, 5.468], [5.055, 3.831, 6.202], [6.044, 3.974, 11.745], [8.334, 1.466, 10.294], [8.08, 2.36, 7.909], [4.482, 7.397, 11.297], [9.776, 5.818, 11.732], [9.572, 7.348, 12.183], [10.437, 7.407, 7.667], [7.384, 1.308, 12.698], [5.292, 5.45, 6.135], [2.692, 6.386, 6.486], [2.702, 0.986, 9.62], [8.342, 5.941, 9.095], [5.89, 6.812, 11.868], [9.538, 5.588, 10.151], [0.071, 2.704, 6.827], [8.96, 0.892, 5.85], [2.016, 4.527, 10.034], [1.029, 0.492, 12.048], [5.67, 10.467, 14.258], [9.927, 8.798, 11.62], [9.948, 10.167, 6.318], [8.339, 5.241, 7.654], [8.464, 3.611, 5.636], [7.286, 1.713, 9.117], [8.606, 9.728, 11.709], [0.606, 9.482, 12.509], [4.696, 1.901, 12.834], [4.161, 2.634, 6.82], [5.199, 0.071, 7.969], [8.218, 5.172, 6.035], [0.951, 0.298, 6.316], [2.693, 2.35, 6.148], [10.4, 7.28, 6.036], [2.547, 5.174, 7.579], [3.906, 0.121, 8.947], [10.358, 8.638, 10.058], [8.208, 7.57, 8.936], [5.4, 6.366, 7.502], [3.919, 6.022, 5.452], [6.625, 0.3, 8.677], [1.715, 1.569, 8.477], [3.338, 2.078, 10.638], [4.995, 1.237, 6.843], [9.597, 8.398, 8.666], [3.162, 4.442, 8.907], [3.12, 7.67, 7.38], [1.366, 6.71, 5.634], [5.914, 4.238, 10.168], [0.523, 4.314, 14.712], [1.513, 9.638, 24.449], [1.514, 6.14, 24.453], [1.259, 2.715, 17.149], [3.81, 4.575, 20.394], [1.511, 2.638, 24.449], [6.31, 9.816, 18.764], [3.262, 3.885, 15.525], [3.737, 0.752, 20.349], [5.165, 6.173, 20.818], [2.167, 4.021, 19.513], [9.012, 1.176, 15.725], [7.618, 4.255, 18.856], [3.918, 4.391, 22.44], [3.284, 7.527, 18.016], [9.168, 4.396, 22.438], [2.664, 7.889, 24.025], [5.118, 9.677, 20.765], [-0.152, 9.774, 20.714], [9.171, 7.888, 22.44], [6.61, 5.788, 16.862], [2.66, 0.889, 24.022], [6.439, 0.891, 22.636], [1.126, 5.918, 19.085], [0.078, 9.638, 22.92], [5.329, 6.14, 22.924], [4.014, 7.872, 20.221], [9.117, 7.8, 20.142], [9.164, 0.895, 22.437], [1.193, 4.391, 22.635], [9.204, 9.642, 24.388], [9.202, 2.643, 24.389], [7.647, 2.533, 20.641], [9.206, 6.14, 24.395], [7.879, 6.164, 20.576], [-0.136, 6.054, 20.77], [1.006, 9.89, 18.933], [8.95, 4.34, 20.342], [6.443, 4.392, 22.634], [0.391, 7.856, 19.021], [10.29, 2.587, 20.754], [5.646, 7.904, 18.991], [3.914, 0.89, 22.439], [6.765, 6.14, 24.452], [3.955, 9.641, 24.397], [6.391, 2.511, 14.658], [6.226, 2.758, 19.075], [7.91, 0.891, 24.021], [2.707, 9.423, 20.008], [3.955, 6.138, 24.393], [7.914, 7.889, 24.024], [1.198, 7.89, 22.633], [2.66, 4.388, 24.023], [6.762, 2.642, 24.45], [6.445, 7.889, 22.635], [5.325, 2.641, 22.923], [6.764, 9.639, 24.45], [8.876, 0.935, 20.365], [10.208, 9.618, 17.152], [5.326, 9.639, 22.924], [10.083, 1.036, 18.661], [7.623, 1.098, 18.486], [0.075, 2.641, 22.92], [7.899, 9.57, 20.078], [7.912, 4.391, 24.023], [1.189, 0.89, 22.633], [7.579, 7.446, 16.213], [0.077, 6.141, 22.924], [4.762, 2.657, 20.74], [6.597, 6.04, 18.981], [3.92, 7.896, 22.442], [3.952, 2.64, 24.392], [4.981, 9.557, 17.112], [5.099, 4.512, 18.928], [4.303, 8.721, 12.224], [0.883, 2.719, 19.06], [1.988, 1.242, 19.53], [6.612, 5.392, 12.663], [3.551, 8.349, 15.059], [6.055, 5.118, 14.404], [8.9, 0.288, 17.14], [7.53, 9.52, 17.004], [5.093, 0.95, 18.895], [6.385, 7.863, 14.776], [3.178, 6.41, 11.599], [10.28, 4.359, 18.832], [5.941, 3.087, 17.072], [6.624, 3.993, 15.692], [9.411, 5.142, 14.558], [8.177, 7.342, 18.368], [2.67, 6.344, 20.323], [2.21, 9.976, 17.194], [3.459, 8.789, 16.763], [5.122, 8.786, 13.844], [9.119, 6.723, 15.329], [1.68, 4.088, 16.093], [8.388, 4.002, 15.657], [1.595, 5.574, 17.095]]}, "run_times": ["melt and quench of 2 cells with the learned potential PET-MAD, 64 runs (170 atoms): 2,516 to 6,238 s each on 4 vCPUs (AMD EPYC, Intel Xeon).", "r²SCAN relaxation, 128 runs (170 atoms): 104 to 777 s each on 16 vCPUs (AMD EPYC, Intel Xeon).", "HSE06 single point, 4 runs (170 atoms): 717 to 987 s each on 16 vCPUs (AMD EPYC, Intel Xeon)."]}